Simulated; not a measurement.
{"reaction": "CuCp(OH2) → CuCp + H2O", "what": "Loss of OH2 from aqua(cyclopentadienyl)copper as a neutral molecule, in the gas", "ligands": {"Cp": "cyclopentadienyl", "OH2": "aqua"}, "about": "Each species is calculated as one uncharged molecule in vacuum, in its lowest form found, whatever its form in a real solid, liquid or vapour. Molecules are chosen to fill series, and some have never been made.", "series": ["Loss of L from CuCpL as a neutral molecule, in the gas", "Loss of OH2 from Cu(OH2)Z as a neutral molecule, in the gas"], "method": {"program": "The DFT code, in Gaussian basis sets, with all electrons and scalar relativity (X2C).", "structures": "Shapes, conformers and spins were searched with the learned potential OrbMol-v2. The lowest few of each spin were then relaxed in PBE0-D3(BJ), which also gave the harmonic vibrations. That used x2c-TZVPPall on C and H, and the energies' basis on other atoms.", "energies": "Single points on those structures, each with a search for lower electronic states, in x2c-TZVPPall (quadruple zeta from K on) with added diffuse functions, and with no counterpoise correction. Open shells are unrestricted, and so is a singlet where that lowers it. Each species has the spin that is lowest in ωB97M-V, which is the main method. ωB97M(2) is a double hybrid. Its second-order term can fail badly for a partly filled d shell, above all in the first row.", "CCSD(T)": "On restricted Hartree–Fock orbitals, in x2c-TZVPPall, plus MP2's change on going to x2c-QZVPPall with added diffuse functions. Hf to Hg instead have cc-pwCVTZ-PP and cc-pwCVQZ-PP, with core potentials. The valence is correlated, with any shells just under it, and the rest is frozen. It isn't extrapolated to a complete basis.", "thermal_terms": "An ideal gas at 1 bar, of rigid rotors with PBE0-D3(BJ)'s unscaled harmonic vibrations. The entropy of modes under about 100 cm⁻¹ is damped by Grimme's formula. Only one conformer counts, so entropies and free energies of floppy molecules are rough. All the methods share these terms, and the spin–orbit shift.", "charges_and_bond_orders": "Intrinsic charges and spin populations come from the DFT code's own form of intrinsic atomic orbitals, and bond orders are Wiberg–Mayer indices in similar orbitals.", "spin_orbit_coupling": "Only degenerate radicals' first-order lowering is counted, from their PBE0 orbitals, or for a free atom from the DFT code's built-in PBE atom."}, "check_against_measurements": "On 25 measured binding enthalpies of neutral ligands (mostly CO on transition metals, and amines and ethers on group 13), ωB97M-V is off by a mean of 13 kJ/mol (12%), and misses the marks that were set beforehand. Its changes between like molecules are 52% off, and 23 of the 27 clear ones have the right sign. The other methods' mean errors are PBE0-D3(BJ) 14% (a miss), r²SCAN-D4 17% (a miss), ωB97M(2) 27% (a miss), CCSD(T) 9.9% on 18. CCSD(T)'s leaves out 2 cases with a free Cu atom or opposed spins, withheld by a rule made after this check showed that such values can be far off.", "check_of_the_search": "Of 139 random reactions that were searched again, with 2.5 times the effort and other random starts, 0 of 263 species and 2 of 32 saddles came out over 4 kJ/mol lower. The largest fall in a barrier was 41 kJ/mol (13%). The reaction enthalpies moved by a mean of 0.1 kJ/mol (0.04%). That leaves out 1 whose repeat hadn't ended.", "products_less_reactants": {"enthalpy_at_298_K_kJ_per_mol": {"ωB97M-V": 77.7, "PBE0-D3(BJ)": 84.7, "r²SCAN-D4": 103.7, "ωB97M(2)": 90.9, "CCSD(T)": 89.1}, "agreement": "The 5 values agree on its sign. They span 26 kJ/mol, or 34% of ωB97M-V's.", "its_parts_kJ_per_mol": {"ωB97M-V electronic energy": 85.2, "spin–orbit shift": 0.0, "PBE0-D3(BJ) zero-point energy": -8.7, "heating to 298 K": 1.2}, "PBE0-D3(BJ)_entropy_at_298_K_J_per_mol_K": 111, "ωB97M-V_Gibbs_energy_at_1_bar_kJ_per_mol": {"298 K": 45, "500 K": 20, "700 K": -5}, "D3(BJ)_dispersion's_part_of_PBE0's_value_kJ_per_mol": 5.6}, "the_broken_bond_in_PBE0-D3(BJ)": {"ligand": "OH2", "distances_Å": {"Cu–O": 1.96}, "bond_order": 0.25, "relaxed_force_constant_N_per_m": 112, "ligand's_intrinsic_charge_e": 0.12, "ligand's_Bader_charge_e": 0.08, "electronic_energy_to_part_the_unrelaxed_fragments_kJ_per_mol": 104, "their_relaxation_afterwards_kJ_per_mol": {"the rest": -11, "the ligand": 0}}, "ceilings_on_the_rate": {"method": "A rough ceiling, as no path was searched: the equilibrium constant, times the rate at which the two products would rejoin if every collision of hard spheres 5 Å across did so, and at most kT/h. A barrier to rejoining, a change of spin or the need to line up makes the real rate lower, perhaps by powers of ten. It's the forward rate alone, in the high-pressure limit, so a small molecule at a reactor's pressure can be far slower, and a surface far faster. The rates aren't checked against measurements, and an error of 10 kJ/mol changes one 8-fold at 300 °C. The methods share their entropies, whose error can be tenfold too, and isn't in the spread.", "200 °C": {"log10_of_the_rate_per_s": {"ωB97M-V": 7.4, "PBE0-D3(BJ)": 6.7, "r²SCAN-D4": 4.6, "ωB97M(2)": 6.0, "CCSD(T)": 6.2}, "spread_across_methods_in_powers_of_ten": 2.9, "in_ωB97M-V": {"set_by": "the products' parting", "ΔH_kJ_per_mol": 76, "log10_of_the_prefactor_of_exp(−ΔH/RT)_per_s": 15.8}}, "300 °C": {"log10_of_the_rate_per_s": {"ωB97M-V": 9.0, "PBE0-D3(BJ)": 8.3, "r²SCAN-D4": 6.6, "ωB97M(2)": 7.8, "CCSD(T)": 7.9}, "spread_across_methods_in_powers_of_ten": 2.4, "in_ωB97M-V": {"set_by": "the products' parting", "ΔH_kJ_per_mol": 75, "log10_of_the_prefactor_of_exp(−ΔH/RT)_per_s": 15.8}}, "400 °C": {"log10_of_the_rate_per_s": {"ωB97M-V": 10.0, "PBE0-D3(BJ)": 9.5, "r²SCAN-D4": 8.0, "ωB97M(2)": 9.0, "CCSD(T)": 9.2}, "spread_across_methods_in_powers_of_ten": 2.0, "in_ωB97M-V": {"set_by": "the products' parting", "ΔH_kJ_per_mol": 73, "log10_of_the_prefactor_of_exp(−ΔH/RT)_per_s": 15.7}}}, "species": [{"species": "CuCp(OH2)", "name": "aqua(cyclopentadienyl)copper", "formula": "C5H7CuO", "spin": "singlet", "starts_relaxed": {"by the learned potential": 48, "by DFT, until clearly higher": 1}, "in_PBE0-D3(BJ)": {"bonds_to_the_centre": [{"ligand": "Cp", "count": 1, "binds": "by 3 of its 5 possible donor atoms", "distances_Å": {"Cu–C": [1.994, 2.219, 2.221, 2.56, 2.561]}, "sum_of_those_bonds'_orders": 0.63, "ligand's_intrinsic_charge_e": -0.84}, {"ligand": "OH2", "count": 1, "distances_Å": {"Cu–O": 1.96}, "bond_order": 0.25, "relaxed_force_constant_N_per_m": 112, "ligand's_intrinsic_charge_e": 0.12}], "angles_degrees": {"Cp–Cu–O": [167]}, "centre's_charge_e": {"intrinsic": 0.72, "Bader": 0.51}, "dipole_moment_D": 5.63, "highest_filled_level_eV": -5.2, "orbital_gap_eV": 3.87, "zero_point_energy_kJ_per_mol": 281.8, "entropy_at_298_K_J_per_mol_K": 381, "strongest_harmonic_infrared_bands_[cm⁻¹,km/mol]": [[457, 262], [744, 72], [792, 86], [1632, 85], [3929, 137]], "atoms_Å": "Cu 0.000 0.000 0.000; C 2.482 -0.301 -0.554; C 1.945 -1.597 -0.472; C 1.217 -1.706 0.731; C 1.320 -0.455 1.423; C 2.098 0.419 0.596; H 3.080 0.088 -1.367; H 2.057 -2.378 -1.210; H 0.747 -2.599 1.115; H 1.014 -0.264 2.441; H 2.411 1.418 0.859; O -1.365 0.480 -1.322; H -1.047 1.147 -1.936; H -1.628 -0.276 -1.853"}}, {"species": "CuCp", "name": "(cyclopentadienyl)copper", "formula": "C5H5Cu", "spin": "singlet", "spins_tried": ["singlet", "triplet"], "starts_relaxed": {"by the learned potential": 30, "by DFT, until clearly higher": 2}, "in_PBE0-D3(BJ)": {"bonds_to_the_centre": [{"ligand": "Cp", "count": 1, "binds": "by 5 of its 5 possible donor atoms", "distances_Å": {"Cu–C": [2.158, 2.158, 2.158, 2.159, 2.159]}, "sum_of_those_bonds'_orders": 0.66, "ligand's_intrinsic_charge_e": -0.9}], "centre's_charge_e": {"intrinsic": 0.89, "Bader": 0.54}, "dipole_moment_D": 2.35, "highest_filled_level_eV": -5.68, "orbital_gap_eV": 3.53, "zero_point_energy_kJ_per_mol": 216.4, "entropy_at_298_K_J_per_mol_K": 303, "strongest_harmonic_infrared_bands_[cm⁻¹,km/mol]": [[305, 9], [762, 11], [784, 159], [1019, 61], [3254, 8]], "atoms_Å": "Cu 0.000 0.000 0.000; C 1.941 -0.126 0.936; C 1.049 -1.031 1.579; C 0.610 -1.978 0.611; C 1.230 -1.658 -0.630; C 2.053 -0.514 -0.429; H 2.477 0.681 1.412; H 0.791 -1.030 2.627; H -0.038 -2.820 0.797; H 1.134 -2.216 -1.549; H 2.689 -0.052 -1.169"}}, {"species": "H2O", "name": "water", "formula": "H2O", "smiles": "O", "spin": "singlet"}], "run_times": ["search over shapes, conformers and spins, with the learned potential OrbMol-v2, 3 runs (3 to 14 atoms): 13 to 67 s each on 4 vCPUs (AMD EPYC).", "PBE0-D3(BJ) relaxations and vibrations, in the DFT code (14 atoms): 167 s on 8 vCPUs (AMD EPYC).", "single points in four functionals, with PBE0's charges and bond orders, in the DFT code (14 atoms): 108 s on 8 vCPUs (AMD EPYC).", "PBE0-D3(BJ) relaxations and vibrations, in the DFT code, 2 runs (3 to 11 atoms): 7 to 204 s each on 4 vCPUs (AMD EPYC).", "single points in four functionals, with PBE0's charges and bond orders, in the DFT code, 2 runs (3 to 11 atoms): 13 to 638 s each on 4 vCPUs (AMD EPYC).", "CCSD(T) in a triple-zeta basis, and MP2 in a quadruple-zeta one, in the DFT code, 2 runs (11 to 14 atoms): 72 to 195 s each on 16 vCPUs (AMD EPYC, Intel Xeon).", "CCSD(T) in a triple-zeta basis, and MP2 in a quadruple-zeta one, in the DFT code (3 atoms): 3 s on 4 vCPUs (AMD EPYC).", "PBE0-D3(BJ) single points of the two unrelaxed fragments, in the DFT code (11 atoms): 34 s on 4 vCPUs (AMD EPYC)."]}